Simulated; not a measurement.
{"formula": "BaB6", "space_group": "Pm-3m", "property": "the elastic constants, and the bulk, shear and Young's moduli, in a hybrid", "method": {"name": "small strains in a hybrid, starting from the crystal as relaxed in r²SCAN0", "program": "dft", "run_in": "r²SCAN0", "as_run": ["The DFT code strained the relaxed crystal in r²SCAN0. Its stresses are corrected for a coarse k-mesh by runs of r²SCAN. r²SCAN has next to no gap there, so that correction is rough. With unscreened exchange a metal's shear constants may be further off."], "in_general": "The crystal is strained slightly along each independent direction, in the hybrid that relaxed it and its own magnetic order. Each cell's atoms are relaxed on a coarse k-mesh, and r²SCAN's change of stress on a fine one corrects for that, except in a magnetic or correlated insulator, or where a strain nearly closes r²SCAN's gap. The moduli are Hill's means at 0 K. The DFT code relaxes the crystal and each strained cell's atoms, and gives the stresses. Our own scripts combine them and fit the constants."}, "caution": "Some of these results are doubtful; see the notes after them.", "values": {"bulk_modulus_in_GPa": 155, "shear_modulus_in_GPa": 145, "Young's_modulus_in_GPa": 332}, "structure": {"cell": {"a": 4.257}, "sites": [["Ba", "1a", 0, 0, 0], ["B", "6f", 0.2065, 0.5, 0.5]], "relaxed_in": "r²SCAN0", "starting_structure": "a measured one from the Crystallography Open Database"}, "notes_on_the_results": {"notes": ["The DFT code strained the relaxed crystal in r²SCAN0. Its stresses are corrected for a coarse k-mesh by runs of r²SCAN. r²SCAN has next to no gap there, so that correction is rough. With unscreened exchange a metal's shear constants may be further off.", "Elastic constants in GPa (atoms relaxed under strains of about 2%): C₁₁ = 414, C₁₂ = 25.6, C₄₄ = 120.", "A polycrystal, by Hill's mean: bulk modulus 155 GPa, shear modulus 145 GPa, Young's modulus 332 GPa, Poisson's ratio 0.14.", "With 256 k-points on the coarse mesh in place of 128, the bulk and shear moduli are 155 and 145 GPa, and single strains' stiffnesses move by up to 1%.", "Held at the hybrid's lattice and not its own, and with its atoms relaxed, r²SCAN gives a bulk modulus of 154 GPa and a shear modulus of 142 GPa."], "on_the_method": {"caveats": ["With 256 k-points on the coarse mesh in place of 128, the bulk and shear moduli are 155 and 145 GPa, and single strains' stiffnesses move by up to 1%."]}}, "run_times": {"this_calculation": ["r²SCAN relaxation in a fixed cell for the elastic constants, 3 runs (7 atoms, 16×16×16 k-mesh): from 13 s to 44 s (both of those: 4 steps) on 16 vCPUs, summing to 88 s.", "r²SCAN0 relaxation in a fixed cell for the elastic constants, 2 runs (7 atoms, 128 k-points, 3 steps): 48 to 49 s each on 16 vCPUs.", "r²SCAN single point for the elastic constants, 4 runs (7 atoms): from 2 s (128 k-points) to 4 s (256 k-points) on 4 vCPUs (Intel Xeon), summing to 12 s.", "r²SCAN single point for the elastic constants, 2 runs (7 atoms, 16×16×16 k-mesh): 7 to 9 s each on 16 vCPUs.", "r²SCAN0 single point for the elastic constants, 2 runs (7 atoms, 256 k-points): 35 to 43 s each on 16 vCPUs.", "Together these used 75 vCPU-minutes."]}}